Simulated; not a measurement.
{"formula": "Sc2Pt2Ga3Al", "space_group": "Cm", "property": "orbital make-up of the electronic states", "method": {"name": "r²SCAN, with Löwdin's projections of the states", "program": "our DFT code", "known_error": "In our tests on 61 crystals, our DFT code and VASP agreed within 0.05 eV on a centre and 1 point on a share nine times in ten, but another choice of orbitals often changes a share by 10 to 60% of itself, and typically moves a centre by 0.1 eV, or by 0.3 for an early metal's d and 0.7 for a metal's p."}, "notes": ["Our DFT code projects the states on free atoms' orbitals, made orthogonal by Löwdin's method, and our own script averages over energy, so counts and shares are approximate.", "A shell's centre is the mean energy of the middle 80% of its filled states, over all its element's atoms, and its marks are the means around their 10% and 90% points. Its count includes its share of the bonds, so a formally empty shell has one too.", "Energies are from the Fermi level, and states are counted down to −12 eV, or −17 for Sc 3d, Ga 4s, Ga 4p and Al 3p. A shell may have gaps between its marks, so its centre is a mean and needn't be a level. Weight in a distant band can pull a mark far out, and the centre too.", "Densities of states are of both spins, and are converged to about 5%, except beside narrow peaks and in dips. Those at the Fermi level are averaged over about 0.1 eV, so beside a steep edge they take in its tail.", "The rest of the states lies in shells that aren't named, such as most elements' outer s, or in no orbital, as between the atoms. Most metals' empty p shells aren't projected on, so their neighbours' counts and shares take in part of that weight.", "The d shell of Sc is wide enough to take in part of the neighbours' states, so its weight in the filled states and at the Fermi level can be too high.", "These states are calculated without spin–orbit coupling, which would split Pt 5d."], "values": {"filled_shells": {"Sc 3d": {"electrons_per_atom": 1.8, "centre_eV": -2.12, "lower_mark_eV": -6.1, "upper_mark_eV": -0.2}, "Pt 5d": {"electrons_per_atom": 8.9, "centre_eV": -4.02, "lower_mark_eV": -5.6, "upper_mark_eV": -2.3}, "Ga 4s": {"electrons_per_atom": 1.1, "centre_eV": -7.02, "lower_mark_eV": -9.7, "upper_mark_eV": -2.1}, "Ga 4p": {"electrons_per_atom": 2.4, "centre_eV": -3.42, "lower_mark_eV": -7.6, "upper_mark_eV": -0.6}, "Al 3p": {"electrons_per_atom": 2.3, "centre_eV": -3.54, "lower_mark_eV": -7.9, "upper_mark_eV": -0.6}}, "states_at_the_fermi_level_per_eV_per_atom": 0.35, "mean_states_per_eV_per_atom_in_ranges_from_the_fermi_level": {"−1.5 to 0 eV": 0.52, "−0.3 to 0 eV": 0.44, "0 to 0.3 eV": 0.29, "0 to 1.5 eV": 0.38}, "shares_at_the_fermi_level_percent": {"Sc 3d": 46, "Ga 4p": 25, "Pt 5d": 11, "Al 3p": 8, "Ga 4s": 2, "the rest": 8}, "states_at_the_fermi_level_per_eV_per_atom_of_its_element": {"Sc 3d": 0.66, "Pt 5d": 0.16, "Ga 4s": 0.02, "Ga 4p": 0.23, "Al 3p": 0.22}}, "structure": {"cell": {"a": 9.744, "b": 4.207, "c": 6.616, "beta": 90.29}, "sites": [["Sc", "2a", 0, 0, 0], ["Sc", "2a", 0.1616, 0, 0.5055], ["Pt", "2a", 0.2836, 0, 0.0022], ["Pt", "2a", 0.8735, 0, 0.5034], ["Ga", "2a", 0.4504, 0, 0.7022], ["Ga", "2a", 0.4527, 0, 0.2996], ["Ga", "2a", 0.7082, 0, 0.7997], ["Al", "2a", 0.7194, 0, 0.1991]], "relaxed_in": "r²SCAN", "starting_structure": "a calculated one from the Open Quantum Materials Database"}, "ground_state": {"method": "r²SCAN", "program": "our DFT code", "energy_above_hull_meV_per_atom": 17, "magnetic_order": "none"}, "notes_on_the_results": {"notes": ["Within 1.5 eV of the Fermi level the density of states, per eV and atom and averaged over about 0.1 eV, is highest (0.76) at +1.25 eV. Within 1.5 eV of the Fermi level it is lowest (0.17) at +0.65 eV."]}, "run_times": {"this_property": ["Our DFT code, r²SCAN single point with density of states (8 atoms, 486 k-points, 2,890-point k-mesh for the density of states): 61 s on 16 vCPUs (AMD EPYC)."]}}